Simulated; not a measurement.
{"formula": "MgIn12Ga7", "space_group": "R-3", "property": "orbital make-up of the electronic states", "method": {"name": "r²SCAN, with Löwdin's projections of the states", "program": "our DFT code", "known_error": "In our tests on 61 crystals, our DFT code and VASP agreed within 0.05 eV on a centre and 1 point on a share nine times in ten, but another choice of orbitals often changes a share by 10 to 60% of itself, and typically moves a centre by 0.1 eV, or by 0.3 for an early metal's d and 0.7 for a metal's p."}, "notes": ["Our DFT code projects the states on free atoms' orbitals, made orthogonal by Löwdin's method, and our own script averages over energy, so counts and shares are approximate.", "A shell's centre is the mean energy of the middle 80% of its filled states, over all its element's atoms, and its marks are the means around their 10% and 90% points. Its count includes its share of the bonds, so a formally empty shell has one too.", "Energies are from the Fermi level, and states are counted down to −17 eV. A shell may have gaps between its marks, so its centre is a mean and needn't be a level. Weight in a distant band can pull a mark far out, and the centre too.", "Densities of states are of both spins, and are converged to about 5%, except beside narrow peaks and in dips. Those at the Fermi level are averaged over about 0.1 eV, so beside a steep edge they take in its tail.", "The rest of the states lies in shells that aren't named, such as most elements' outer s, or in no orbital, as between the atoms. Most metals' empty p shells aren't projected on, so their neighbours' counts and shares take in part of that weight.", "These states are calculated without spin–orbit coupling, which would split In 5p."], "caution": "The crystal's structure or ground state is in some doubt; see the notes after the results.", "values": {"filled_shells": {"In 5s": {"electrons_per_atom": 1.2, "centre_eV": -4.9, "lower_mark_eV": -8.8, "upper_mark_eV": -1.3}, "In 5p": {"electrons_per_atom": 1.8, "centre_eV": -3.56, "lower_mark_eV": -8.3, "upper_mark_eV": -0.6}, "Ga 4s": {"electrons_per_atom": 1.2, "centre_eV": -5.77, "lower_mark_eV": -9.4, "upper_mark_eV": -1.5}, "Ga 4p": {"electrons_per_atom": 2.1, "centre_eV": -3.5, "lower_mark_eV": -7.9, "upper_mark_eV": -0.6}}, "states_at_the_fermi_level_per_eV_per_atom": 0.4, "mean_states_per_eV_per_atom_in_ranges_from_the_fermi_level": {"−1.5 to 0 eV": 0.42, "−0.3 to 0 eV": 0.4, "0 to 0.3 eV": 0.4, "0 to 1.5 eV": 0.4}, "shares_at_the_fermi_level_percent": {"In 5p": 45, "Ga 4p": 31, "In 5s": 15, "Ga 4s": 7, "the rest": 3}, "states_at_the_fermi_level_per_eV_per_atom_of_its_element": {"In 5s": 0.099, "In 5p": 0.3, "Ga 4s": 0.075, "Ga 4p": 0.35}}, "structure": {"cell": {"a": 15.227, "c": 7.019}, "sites": [["Mg", "3a", 0, 0, 0], ["In", "18f", 0.0741, 0.2292, 0.8828], ["In", "18f", 0.04, 0.6151, 0.1205], ["Ga", "3b", 0, 0, 0.5], ["Ga", "18f", 0.0482, 0.1641, 0.2869]], "relaxed_in": "r²SCAN", "starting_structure": "a calculated one from the Alexandria database"}, "ground_state": {"method": "r²SCAN", "program": "our DFT code", "energy_above_hull_meV_per_atom": 60, "magnetic_order": "none"}, "notes_on_the_results": {"notes": ["Within 1.5 eV of the Fermi level the density of states, per eV and atom and averaged over about 0.1 eV, is highest (0.46) at −0.90 eV. Within 1.5 eV of the Fermi level it is lowest (0.38) at +0.70 eV.", "The remaining notes are on the crystal's structure and ground state.", "The crystal's relaxation moved far from the starting structure."]}, "run_times": {"this_property": ["Our DFT code, r²SCAN single point with density of states (20 atoms, 6×6×6 k-mesh, 11×11×11 k-mesh for the density of states): 3.0 min on 16 vCPUs (Intel Xeon)."]}}